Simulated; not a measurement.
{"formula": "TiPtGa2", "space_group": "P4/mmm", "property": "relaxed structure and formation energy", "method": {"name": "r²SCAN", "program": "our DFT code", "known_error": "On alloys and other crystals with few anions or none in our tests, it missed measured formation enthalpies by 0.05 eV per atom and volumes by 1.5% on average. Its competing phases and elements may have used any of our builds. Put on one zero, their energies agreed within 0.13 meV per atom in nine of ten, but about one magnetic run in fifty ended in another state."}, "notes": ["A learned potential took the relaxation's first steps, and DFT finished it. No distortion of lower symmetry was looked for, except any that an order of spins or orbitals brings, so the crystal may be unstable against one.", "The values with spin–orbit coupling rest on a further run, with no atom moved. All the others leave it out. In our tests on six compounds, our DFT code and VASP differed by 0.01 eV per atom on average in the coupling's effect on the formation energy.", "The hull is built from a list of measured and predicted phases of these elements, in the same method. Most of those were relaxed by a learned potential and then loosely by DFT, which in a few left the potential's cell as it was.", "In our tests the cohesive energies of 22 transition metals missed by 0.4 eV per atom on average, and a compound carries its elements' errors in proportion.", "The states at the Fermi level are averaged over about 0.1 eV.", "The formation energy is relative to ω-Ti (lower in r²SCAN than its usual form), fcc Pt and α-Ga.", "Our list of phases has no other structure of this formula, so none was compared."], "structure": {"cell": {"a": 3.959, "c": 3.852}, "sites": [["Ti", "1a", 0, 0, 0], ["Pt", "1c", 0.5, 0.5, 0], ["Ga", "2e", 0, 0.5, 0.5]], "relaxed_in": "r²SCAN", "before_relaxation": {"source": "a calculated one from the Alexandria database", "space_group": "P4/mmm", "cell": {"a": 4, "c": 3.873}, "sites": [["Ti", "1a", 0, 0, 0], ["Pt", "1c", 0.5, 0.5, 0], ["Ga", "2e", 0, 0.5, 0.5]]}}, "values": {"formation_energy_eV_per_atom": -0.655, "energy_above_hull_meV_per_atom": 78, "cohesive_energy_eV_per_atom": 4.67, "band_gap_eV": 0.0, "states_at_fermi_level_per_eV_per_atom": 0.47, "unenhanced_sommerfeld_coefficient_mJ_per_K2_per_mol_of_atoms": 1.1, "density_g_per_cm3": 10.52, "volume_Å3_per_atom": 15.1, "magnetic_order": "none", "formation_energy_with_spin_orbit_eV_per_atom": -0.644, "band_gap_with_spin_orbit_eV": 0.0, "states_at_fermi_level_with_spin_orbit_per_eV_per_atom": 0.46, "dimensions_of_bonding": 3, "is_polar": false, "nearest_neighbours_Å": {"Pt–Ga": 2.76, "Ti–Ga": 2.76}, "neighbours": {"Ti": "8 Ga at 2.76 Å and 4 Pt at 2.80 Å [cuboctahedron]", "Pt": "8 Ga at 2.76 Å and 4 Ti at 2.80 Å [cuboctahedron]", "Ga": "4 Ti at 2.76 Å, 4 Pt at 2.76 Å and 4 Ga at 2.80 Å [cuboctahedron]"}, "shortest_distances_of_other_pairs_Å": {"Ti–Ti": 3.85, "Pt–Pt": 3.85}, "lowest_mixture_of_other_formulas": [{"formula": "TiPtGa", "space_group": "P-62c", "share_of_atoms": 0.5, "formation_energy_eV_per_atom": -0.909, "structure_is_by_analogy": true}, {"formula": "PtGa2", "space_group": "Fm-3m", "share_of_atoms": 0.25, "formation_energy_eV_per_atom": -0.63, "structure_is_from": "the Materials Project"}, {"formula": "TiGa2", "space_group": "I4_1/amd", "share_of_atoms": 0.25, "formation_energy_eV_per_atom": -0.483, "structure_is_from": "the Materials Project"}], "energy_above_that_mixture_meV_per_atom": 78}, "notes_on_the_results": {"notes": ["No lower state came from starting with parallel or opposed spins. The first, coarse run had moments, which died in the relaxation."]}, "run_times": {"relaxation_and_ground_state": ["The learned potential PET-MAD, first guess at the structure, which DFT may not use (4 atoms): 15 s on 4 vCPUs (AMD EPYC).", "Our DFT code, r²SCAN single point, 11 runs: from 6 s (4 atoms, 588 k-points, light settings) to 17 s (8 atoms, 300 k-points, spin-polarised, light settings) on 4 vCPUs (AMD EPYC), summing to 1.7 min.", "Our DFT code, r²SCAN relaxation, 2 runs (4 atoms, 588 k-points, spin-polarised, 5 steps): 15 to 17 s each on 4 vCPUs (AMD EPYC).", "Our DFT code, r²SCAN relaxation (4 atoms, 3,528 k-points, 5 steps): 13 s on 16 vCPUs (AMD EPYC).", "Our DFT code, r²SCAN single point with band energies (4 atoms, 686 k-points, bands at 326 k-points): 11 s on 4 vCPUs (AMD EPYC).", "Our DFT code, r²SCAN single point with density of states (4 atoms, 2,304 k-points): 15 s on 4 vCPUs (AMD EPYC).", "Our DFT code, r²SCAN+SOC single point with density of states (4 atoms, 2,304 k-points): 16 s on 16 vCPUs (AMD EPYC).", "Together these used 19 vCPU-minutes."]}}